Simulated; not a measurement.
{"formula": "MgPdPtCu", "space_group": "F-43m", "property": "relaxed structure and formation energy", "method": {"name": "r²SCAN", "program": "our DFT code", "known_error": "On alloys and other crystals with few anions or none in our tests, it missed measured formation enthalpies by 0.05 eV per atom and volumes by 1.5% on average. Its competing phases and elements may have used any of our builds. Put on one zero, their energies agreed within 0.13 meV per atom in nine of ten, but about one magnetic run in fifty ended in another state."}, "notes": ["A learned potential took the relaxation's first steps, and DFT finished it. No distortion of lower symmetry was looked for, except any that an order of spins or orbitals brings, so the crystal may be unstable against one.", "The values with spin–orbit coupling rest on a further run, with no atom moved. All the others leave it out. In our tests on six compounds, our DFT code and VASP differed by 0.01 eV per atom on average in the coupling's effect on the formation energy.", "The hull is built from a list of measured and predicted phases of these elements, in the same method. Most of those were relaxed by a learned potential and then loosely by DFT, which in a few left the potential's cell as it was.", "In our tests the cohesive energies of 22 transition metals missed by 0.4 eV per atom on average, and a compound carries its elements' errors in proportion.", "The states at the Fermi level are averaged over about 0.1 eV.", "The formation energy is relative to hcp Mg, fcc Pd (ferromagnetic in r²SCAN, unlike the real metal; the moments lower that metal by about 10 meV per Pd atom), fcc Pt and fcc Cu."], "structure": {"cell": {"a": 6.108}, "sites": [["Mg", "4a", 0, 0, 0], ["Pd", "4c", 0.25, 0.25, 0.25], ["Pt", "4d", 0.75, 0.75, 0.75], ["Cu", "4b", 0.5, 0.5, 0.5]], "relaxed_in": "r²SCAN", "before_relaxation": {"source": "a calculated one from the Alexandria database", "space_group": "F-43m", "cell": {"a": 6.177}, "sites": [["Mg", "4a", 0, 0, 0], ["Pd", "4c", 0.25, 0.25, 0.25], ["Pt", "4d", 0.75, 0.75, 0.75], ["Cu", "4b", 0.5, 0.5, 0.5]]}}, "values": {"formation_energy_eV_per_atom": -0.518, "energy_above_hull_meV_per_atom": 17, "cohesive_energy_eV_per_atom": 4.36, "band_gap_eV": 0.0, "states_at_fermi_level_per_eV_per_atom": 0.19, "unenhanced_sommerfeld_coefficient_mJ_per_K2_per_mol_of_atoms": 0.44, "density_g_per_cm3": 11.35, "volume_Å3_per_atom": 14.24, "magnetic_order": "none", "formation_energy_with_spin_orbit_eV_per_atom": -0.497, "band_gap_with_spin_orbit_eV": 0.0, "states_at_fermi_level_with_spin_orbit_per_eV_per_atom": 0.2, "dimensions_of_bonding": 3, "is_polar": false, "nearest_neighbours_Å": {"Mg–Pd": 2.64, "Mg–Pt": 2.64, "Pd–Cu": 2.64}, "neighbours": {"Mg": "4 Pd at 2.64 Å, 4 Pt at 2.64 Å and 6 Cu at 3.05 Å", "Pd": "4 Cu at 2.64 Å, 4 Mg at 2.64 Å and 6 Pt at 3.05 Å", "Pt": "4 Mg at 2.64 Å, 4 Cu at 2.64 Å and 6 Pd at 3.05 Å", "Cu": "4 Pd at 2.64 Å, 4 Pt at 2.64 Å and 6 Mg at 3.05 Å"}, "lowest_mixture_of_other_formulas": [{"formula": "MgPd3Cu2", "space_group": "P-3m1", "share_of_atoms": 0.5, "formation_energy_eV_per_atom": -0.376, "structure_is_from": "OQMD"}, {"formula": "Mg2Pt3Cu", "space_group": "Cmmm", "share_of_atoms": 0.5, "formation_energy_eV_per_atom": -0.694, "structure_is_by_analogy": true}], "energy_above_that_mixture_meV_per_atom": 17}, "notes_on_the_results": {"notes": ["Another structure of this formula, one from Alexandria in space group Pmmm, lies 4 meV per atom below the crystal, which counts as a tie, and has nearly the same volume.", "No lower state came from starting with parallel spins."]}, "run_times": {"relaxation_and_ground_state": ["The learned potential PET-MAD, first guess at the structure, which DFT may not use (4 atoms): 29 s on 4 vCPUs (AMD EPYC).", "Our DFT code, r²SCAN single point, 4 runs (4 atoms): from 6 s (8×8×8 k-mesh, light settings) to 10 s (8×8×8 k-mesh, spin-polarised, light settings) on 4 vCPUs (Intel Xeon), summing to 32 s.", "Our DFT code, r²SCAN relaxation, 2 runs (4 atoms): 10 s (9×9×9 k-mesh, 5 steps) and 23 s (16×16×16 k-mesh, 4 steps) on 4 vCPUs (Intel Xeon).", "Our DFT code, r²SCAN single point with band energies (4 atoms, 9×9×9 k-mesh, bands at 132 k-points): 12 s on 4 vCPUs (Intel Xeon).", "Our DFT code, r²SCAN single point with density of states (4 atoms, 13×13×13 k-mesh): 14 s on 4 vCPUs (Intel Xeon).", "Our DFT code, r²SCAN+SOC single point with density of states (4 atoms, 13×13×13 k-mesh): 17 s on 16 vCPUs (Intel Xeon).", "Together these used 13 vCPU-minutes."]}}